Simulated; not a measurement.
{"formula": "Y3Co2Zn9", "space_group": "Immm", "property": "electric field gradients and quadrupole couplings", "method": {"name": "r²SCAN", "program": "dft", "known_error": "In our tests on 74 crystals, none a known magnet or with a U, 83 quadrupole couplings lay typically 10% from the measured ones, but small ones can be far off, and in four salts with nearly degenerate d orbitals Fe's Mössbauer splittings were mostly 1.6 to 3 times too large."}, "notes": ["The gradients are for atoms at rest. Vzz is the tensor's principal value of largest size. A coupling is the size of eQVzz/h, for the isotope's tabulated quadrupole moment Q (Stone, IAEA, INDC(NDS)-0833, 2021). A site's number counts its element's sites in the structure's order.", "The gradients are those of the magnetic state, whose order, uneven filling of the orbitals or slight distortion can give a site a gradient or an asymmetry that the structure's symmetry forbids. Where it makes a site's atoms differ, the largest is given. An NQR line leaves out the hyperfine field of that order, which would split it.", "The remaining notes are on the crystal's structure and ground state.", "r²SCAN puts the magnetic metals Cr, Fe and Co too low in energy beside many of their compounds, so one that has been made can seem unstable, most of all where that element is among its competing phases.", "r²SCAN can give a metal moments that are too large, or that the real one lacks, and can choose the wrong order."], "caution": "Some of these results are doubtful; see the notes after them.", "structure": {"cell": {"a": 4.288, "b": 8.737, "c": 12.679}, "sites": [["Y", "2a", 0, 0, 0], ["Y", "4i", 0, 0, 0.3053], ["Co", "4h", 0, 0.1899, 0.5], ["Zn", "2d", 0.5, 0, 0.5], ["Zn", "8l", 0, 0.281, 0.1291], ["Zn", "8l", 0, 0.3577, 0.3397]], "relaxed_in": "r²SCAN", "starting_structure": "a calculated one from the Alexandria database"}, "values": {"sites": {"Y1": {"Vzz_1e21_V_per_m2": -3.86, "asymmetry": 0.21}, "Y2": {"Vzz_1e21_V_per_m2": -3.07, "asymmetry": 0.97}, "Co": {"Vzz_1e21_V_per_m2": -3.46, "asymmetry": 0.53, "Vzz_axis": "along c", "isotope": "59Co", "quadrupole_coupling_size_MHz": 35.2, "highest_NQR_line_MHz": 7.32}, "Zn1": {"Vzz_1e21_V_per_m2": -1.94, "asymmetry": 0.81, "isotope": "67Zn", "quadrupole_coupling_size_MHz": 5.72, "highest_NQR_line_MHz": 1.56}, "Zn2": {"Vzz_1e21_V_per_m2": -5.1, "asymmetry": 0.73, "isotope": "67Zn", "quadrupole_coupling_size_MHz": 15.0, "highest_NQR_line_MHz": 4.16}, "Zn3": {"Vzz_1e21_V_per_m2": 3.89, "asymmetry": 0.84, "isotope": "67Zn", "quadrupole_coupling_size_MHz": 11.5, "highest_NQR_line_MHz": 3.11}}}, "ground_state": {"method": "r²SCAN", "program": "dft", "energy_above_hull_meV_per_atom": 60, "magnetic_order": "antiferromagnetic"}, "notes_on_the_results": {"notes": ["By Löwdin's projections, Co's d orbitals hold 7.86 electrons, and dxy + dx²−y² − (dxz + dyz)/2 − dz² is −0.04, with z along the axis of Vzz. These counts move charge from anions to cations, so they compare only between sites with like neighbours, and to about 0.03 electron. A positive imbalance makes Vzz more positive, but uneven p orbitals, which aren't counted, often outweigh it.", "At Y1, Y2, Zn1, Zn2 and Zn3, a coarser mesh of k-points may change the gradient by up to a quarter, or by 0.04 × 10²¹ V/m² where it is small.", "Where the asymmetry is near 1, Vzz's sign and axis say little."]}, "run_times": {"this_property": ["r²SCAN single point with electric field gradients, 2 runs (28 atoms, spin-polarised): 87 s (128 k-points) and 2.2 min (192 k-points) on 16 vCPUs (AMD EPYC).", "r²SCAN single point (28 atoms, 200 k-points, spin-polarised): 3.1 min on 16 vCPUs (AMD EPYC).", "Together these used 1.8 vCPU-hours."]}}